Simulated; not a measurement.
{"formula": "BaCaCuF7", "space_group": "P2_1/c", "property": "refractive index and optical absorption", "method": {"name": "r²SCAN by independent particles, moved to HSE06's gap, without excitons, local fields, phonons or spin–orbit coupling", "program": "dft", "known_error": "We have no test on magnets, and in our tests on 54 other crystals with direct gaps over 1.2 eV, it missed the refractive index measured below the gap by 3% on average."}, "notes": ["In a magnet one shift for all transitions is crude, and those within an ion's own shell, which colour many such crystals, are missing.", "The onsets share the error of HSE06's gap. In our tests on 44 magnetic insulators of 3d metals, HSE06 missed the measured gap, mostly an edge of absorption, by 0.7 eV on average, and was usually too wide.", "Coordinates of k are in the reciprocal axes of the conventional cell.", "The remaining notes are on the crystal's structure and ground state.", "r²SCAN can choose the wrong magnetic order, or give one to a crystal that really has none."], "caution": "The crystal's structure or ground state is in some doubt; see the notes after the results.", "values": {"refractive_index_at_long_wavelengths": 1.6, "electronic_permittivity": 2.56, "refractive_index_at_589_nm": 1.63, "refractive_index_at_589_nm_by_polarisation": {"at 19° from a": 1.61, "along b": 1.63, "at 21° from c": 1.65}, "birefringence_at_long_wavelengths": 0.034, "birefringence_at_589_nm": 0.04, "abbe_number": 24, "onset_of_direct_absorption_at_1_per_μm_eV": 3.71, "onset_above_band_gap_eV": 0.09, "onset_of_direct_absorption_at_10_per_μm_eV": 4.07, "direct_absorption_at_589_nm_per_μm": 0, "efficiency_of_an_ideal_solar_cell_0.5_μm_thick_by_direct_absorption_percent": 0.4}, "structure": {"cell": {"a": 5.484, "b": 10.86, "c": 9.375, "beta": 92.14}, "sites": [["Ba", "4e", 0.232, 0.1529, 0.4805], ["Ca", "4e", 0.2251, 0.5768, 0.3619], ["Cu", "4e", 0.3085, 0.655, 0.6972], ["F", "4e", 0.0305, 0.732, 0.7736], ["F", "4e", 0.1123, 0.5266, 0.1438], ["F", "4e", 0.1426, -0.0213, 0.1086], ["F", "4e", 0.2291, 0.7406, 0.5273], ["F", "4e", 0.4136, 0.1048, 0.9058], ["F", "4e", 0.3998, 0.5563, 0.8532], ["F", "4e", 0.5036, 0.7126, 0.2717]], "relaxed_in": "r²SCAN", "starting_structure": "a calculated one from the Materials Project"}, "ground_state": {"method": "r²SCAN", "program": "dft", "energy_above_hull_meV_per_atom": 16, "magnetic_order": "antiferromagnetic"}, "notes_on_the_results": {"notes": ["Every transition is moved up by 1.73 eV, which makes the least direct gap 3.69 eV, as in HSE06. The band gap in HSE06 is 3.62 eV, and without phonons nothing is absorbed between the two.", "The transition across r²SCAN's least direct gap, at a point near k = (0.24, 0.14, 0.05), is forbidden or nearly so: its Kane energy 2|p|²/m is under 0.01 eV. The first transition at that point whose mean Kane energy is 1 eV or more lies 2.76 eV higher.", "The polarisations' onsets lie close together: their spread, from where one reaches 1 per μm to where all do, is 0.01 eV.", "Up to 11 eV, the mean ε₂, smoothed by 0.1 eV, has peaks of 0.50 at 4.1 eV, 1.9 at 5.3 eV and 2.8 at 6.5 eV.", "The remaining notes are on the crystal's structure and ground state.", "The crystal's relaxation moved far from the starting structure.", "Without a U, the gap in r²SCAN of a compound with moments on an open d shell can be several times too narrow."]}, "run_times": {"this_property": ["HSE06 single point with band energies (40 atoms, 16 k-points, bands at 5 k-points, spin-polarised): 2.0 min on 32 vCPUs (AMD EPYC).", "r²SCAN single point with independent-particle optics (40 atoms, 72 k-points, 335 bands, k·p interpolation between the k-points, spin-polarised): 3.8 min on 16 vCPUs (AMD EPYC).", "r²SCAN single point with independent-particle optics (40 atoms, 72 k-points, 1 k-point for the optics, 97 empty bands, spin-polarised): 2.1 min on 16 vCPUs (AMD EPYC).", "Together these used 2.7 vCPU-hours."]}}